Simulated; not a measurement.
{"material": "Cr(110) on Ti-ended CaTiO₃(010) (orthorhombic perovskite structure)", "family": "metal films on oxides and halides", "design": {"metal": "Cr(110)", "substrate": "CaTiO3(010):Ti"}, "interface": "Cr(110) on Ti-ended CaTiO₃(010) (orthorhombic perovskite structure)", "metal_structure": "bcc", "model": "A clean film on a clean face, at 0 K. It is strained to a common cell with at least six of its atoms to a layer, and never to a smaller one or a multiple of that, even where the two lattices match, so it usually meets the face at many different sites. The work of adhesion is the work to part them, or twice the metal's surface energy if that is less. The contact angle follows from it by the Young–Dupré equation.", "method": "r²SCAN+rVV10 with PAW at 450 eV, in our DFT code. The learned potential PET-MAD searched for the face's reconstruction and the film's placing, and DFT relaxed the lowest that it found, with the ceramic's lower half held and the film's outer layers rigid. There is no dipole correction. Each material's crystal and surface energy, and an insulator's band edges, were calculated once beforehand, and aren't among this design's timed runs.", "check_against_measurements": {"summary": "The work of adhesion was compared with published wetting, mostly read at second hand (Harding 1970, Ogino 1973, Li 1992, Gladkikh 2015, and others). Nearly all is of liquid drops, whose works were divided by 0.78, the median ratio of the liquids' measured tensions to the calculated surface energies. On 46 pairs, changes were 0.73 J/m² off, against 0.84 for predicting none, but changes of substrate alone were no better than predicting none, and Fe, Co and Ni on silica came out about 1 J/m² too low. So the least change is supported only for a change of metal. A single contact angle, fitted to all pairs, does better, at 0.60. Pairs that reacted in the laboratory were left out, though some are allowed here, such as Ti on MgO. The angle was not scored, and the height and the barrier are unchecked. Three pairs that were found later, on Y₂O₃ and BaTiO₃, were missed by 0.4 to 0.6 J/m², and leave those figures nearly as they are. Only 16 of the listed crystals were compared, so the rest are unchecked, as are films of Sb, Bi and compounds.", "properties": {"work of adhesion": {"bar": "missed, with an error in a change of 0.73 J/m² where at most 0.45 was allowed, and 73% of signs right where 80% were needed", "least_change_taken_as_resolved": "0.8 J/m²"}}, "failed": {"a work of adhesion's change between two substrates": "an error in a change of 0.68 J/m², against a bar of 0.45 and 0.60 for predicting no change"}}, "known_limit": "The work to part is the strained film's, while the metal's surface energy is the unstrained one. The contact angle, the cap on the work of adhesion and any interface energy therefore mix the two, and may be biased where the strain changes the film's area by over 5%, as it does in this cell. The size of that bias wasn't calculated.", "warnings": ["This face's ending names its highest atoms, or an ionic crystal's highest cation, which needn't make up its whole outer plane.", "A barrier below about 1 eV may be no barrier at all, since r²SCAN's Fermi level stops near its own conduction edge, which lies up to 0.8 eV below HSE06's.", "This method makes chromium far too magnetic, with 2.4 to 2.8 μB inside test films and a lattice constant of 2.945 Å in our DFT code, and 2.7 μB and 2.950 Å for the crystal in VASP, against a measured 0.62 μB and 2.884 Å (as quoted by Harris-Lee et al. 2021, arXiv:2103.02532). Held nonmagnetic, in cells of other strains, its surface energy was a quarter higher, and its work to part about 0.1 J/m² higher on three oxides and 1.0 higher on one nitride. So its values needn't be real chromium's.", "The pair was screened for reactions by a potential with no spin, which can miss this metal's.", "There is no Hubbard U, and no spin unless the metal is a magnet, so electrons that pass to the oxide's cations are poorly described."], "work_of_adhesion_J_per_m2": 2.03, "work_to_part_J_per_m2": 2.03, "work_to_part_before_sides_relax_J_per_m2": 3.22, "work_to_part_by_PET_MAD_J_per_m2": 2.19, "given_back_as_sides_relax_J_per_m2": {"film": 0.17, "ceramic": 1.02}, "contact_angle_degrees": 111, "metal_surface_energy_J_per_m2": 3.13, "ceramic_surface_energy_mean_of_both_faces_J_per_m2": 1.47, "first_layer_above_highest_ceramic_atom_angstrom": 1.23, "first_layer_to_nearest_ceramic_atom": {"Cr–Ca": {"least_angstrom": 4.24, "mean_angstrom": 4.54, "film_atoms": 18, "film_atoms_near_the_least": 11, "near_means_within_angstrom": 0.35}, "Cr–O": {"least_angstrom": 1.99, "mean_angstrom": 2.24, "film_atoms": 18, "film_atoms_near_the_least": 15, "near_means_within_angstrom": 0.35}, "Cr–Ti": {"least_angstrom": 2.64, "mean_angstrom": 2.84, "film_atoms": 18, "film_atoms_near_the_least": 15, "near_means_within_angstrom": 0.35}}, "in_the_top_angstrom_of_a_cell_of_the_bare_face": "4 O and 2 Ti", "area_angstrom2": 116.3, "film_principal_strains": [0.0489, 0.0045], "angle_as_laid_between_film_shortest_in_plane_bond_and_face_shortest_repeat_degrees": 0.0, "k_mesh": [5, 1, 1], "electron_barrier_with_HSE06_edges_eV": 0.25, "ceramic_HSE06_gap_on_its_mesh_eV": 3.94, "barrier_range_over_the_middle_atoms_eV": 0.39, "barrier_definition": "The bulk's HSE06 conduction edge, lined up on the electrostatic potential at the slab's middle atoms, less the slab's r²SCAN+rVV10 Fermi level. The range is the span of those atoms' line-ups. That span is between single sites of a thin, relaxed slab, and isn't the mean's error. In 173 test designs the innermost atoms alone moved the mean by at most about 0.25 eV.", "bulk_HSE06_and_r2SCAN_edges_seconds_on_16_CPUs": 83, "crystals": ["CaTiO₃ is indexed in Pnma, with a = 5.435 Å, b = 7.608 Å, c = 5.350 Å, as DFT relaxed it. It started from the Crystallography Open Database's entry 1567488, which PET-MAD relaxed first."], "structure_relaxed_by_PET_MAD": {"cell_angstrom": [[5.35, 0.0, 0.0], [0.0, 21.739, 0.0], [0.0, 0.0, 32.362]], "elements": ["Ca", "Ca", "Ca", "Ca", "Ca", "Ca", "Ca", "Ca", "O", "O", "O", "O", "O", "O", "O", "O", "O", "O", "O", "O", "O", "O", "O", "O", "Ti", "Ti", "Ti", "Ti", "Ti", "Ti", "Ti", "Ti", "O", "O", "O", "O", "O", "O", "O", "O", "Ca", "Ca", "Ca", "Ca", "Ca", "Ca", "Ca", "Ca", "O", "O", "O", "O", "O", "O", "O", "O", "O", "O", "O", "O", "O", "O", "O", "O", "Ti", "Ti", "Ti", "Ti", "Ti", "Ti", "Ti", "Ti", "O", "O", "O", "O", "O", "O", "O", "O", "Ca", "Ca", "Ca", "Ca", "Ca", "Ca", "Ca", "Ca", "O", "O", "O", "O", "O", "O", "O", "O", "O", "O", "O", "O", "O", "O", "O", "O", "Ti", "Ti", "Ti", "Ti", "Ti", "Ti", "Ti", "Ti", "O", "O", "O", "O", "O", "O", "O", "O", "Ca", "Ca", "Ca", "Ca", "Ca", "Ca", "Ca", "Ca", "O", "O", "O", "O", "O", "O", "O", "O", "O", "O", "O", "O", "O", "O", "O", "O", "Ti", "Ti", "Ti", "Ti", "Ti", "Ti", "Ti", "Ti", "O", "O", "O", "O", "O", "O", "O", "O", "Cr", "Cr", "Cr", "Cr", "Cr", "Cr", "Cr", "Cr", "Cr", "Cr", "Cr", "Cr", "Cr", "Cr", "Cr", "Cr", "Cr", "Cr", "Cr", "Cr", "Cr", "Cr", "Cr", "Cr", "Cr", "Cr", "Cr", "Cr", "Cr", "Cr", "Cr", "Cr", "Cr", "Cr", "Cr", "Cr", "Cr", "Cr", "Cr", "Cr", "Cr", "Cr", "Cr", "Cr", "Cr", "Cr", "Cr", "Cr", "Cr", "Cr", "Cr", "Cr", "Cr", "Cr", "Cr", "Cr", "Cr", "Cr", "Cr", "Cr", "Cr", "Cr", "Cr", "Cr", "Cr", "Cr", "Cr", "Cr", "Cr", "Cr", "Cr", "Cr"], "positions_angstrom": [[2.761, 0.269, 5.69], [2.761, 5.704, 5.69], [2.761, 11.138, 5.69], [2.761, 16.573, 5.69], [5.267, 2.986, 5.691], [5.267, 8.421, 5.691], [5.267, 13.856, 5.691], [5.267, 19.29, 5.691], [3.022, 2.584, 5.5], [3.022, 8.019, 5.5], [3.022, 13.454, 5.5], [3.022, 18.888, 5.5], [5.006, 5.302, 5.5], [5.006, 10.736, 5.5], [5.006, 16.171, 5.5], [5.006, 21.606, 5.5], [1.599, 4.331, 7.121], [1.599, 9.766, 7.121], [1.599, 15.2, 7.121], [1.599, 20.635, 7.121], [1.079, 1.613, 7.121], [1.079, 7.048, 7.121], [1.079, 12.483, 7.121], [1.079, 17.917, 7.121], [2.675, 2.772, 7.351], [2.675, 8.206, 7.351], [2.675, 13.641, 7.351], [2.675, 19.076, 7.351], [0.002, 0.054, 7.351], [0.002, 5.489, 7.351], [0.002, 10.924, 7.351], [0.002, 16.358, 7.351], [3.757, 1.084, 7.67], [3.757, 6.518, 7.67], [3.757, 11.953, 7.67], [3.757, 17.388, 7.67], [4.271, 3.801, 7.67], [4.271, 9.235, 7.67], [4.271, 14.67, 7.67], [4.271, 20.105, 7.67], [2.71, 5.206, 9.345], [2.71, 10.64, 9.345], [2.71, 16.075, 9.345], [2.71, 21.51, 9.345], [5.316, 2.488, 9.345], [5.316, 7.923, 9.345], [5.316, 13.358, 9.345], [5.316, 18.792, 9.345], [2.278, 2.814, 9.313], [2.278, 8.249, 9.313], [2.278, 13.683, 9.313], [2.278, 19.118, 9.313], [0.398, 0.097, 9.313], [0.398, 5.531, 9.313], [0.398, 10.966, 9.313], [0.398, 16.401, 9.313], [4.232, 3.857, 10.911], [4.232, 9.291, 10.911], [4.232, 14.726, 10.911], [4.232, 20.161, 10.911], [3.794, 1.139, 10.911], [3.794, 6.574, 10.911], [3.794, 12.009, 10.911], [3.794, 17.443, 10.911], [0.005, 21.723, 11.201], [0.005, 5.419, 11.201], [0.005, 10.854, 11.201], [0.005, 16.288, 11.201], [2.67, 2.702, 11.201], [2.67, 8.137, 11.201], [2.67, 13.571, 11.201], [2.67, 19.006, 11.201], [1.117, 1.579, 11.523], [1.117, 7.013, 11.523], [1.117, 12.448, 11.523], [1.117, 17.883, 11.523], [1.558, 4.296, 11.523], [1.558, 9.731, 11.523], [1.558, 15.165, 11.523], [1.558, 20.6, 11.523], [2.623, 0.221, 13.13], [2.634, 5.661, 13.115], [2.652, 11.085, 13.081], [2.624, 16.49, 13.109], [0.054, 2.933, 13.125], [0.049, 8.377, 13.1], [0.043, 13.787, 13.1], [0.032, 19.244, 13.098], [3.078, 2.608, 13.173], [3.095, 8.023, 13.145], [3.094, 13.516, 13.145], [3.076, 18.894, 13.161], [4.937, 5.32, 13.169], [4.959, 10.782, 13.131], [4.935, 16.187, 13.168], [4.937, 21.628, 13.174], [1.545, 4.281, 14.739], [1.599, 9.755, 14.727], [1.564, 15.19, 14.803], [1.54, 20.594, 14.747], [1.108, 1.579, 14.83], [1.126, 7.015, 14.738], [1.151, 12.468, 14.711], [1.07, 17.896, 14.746], [2.695, 2.753, 15.021], [2.713, 8.161, 15.034], [2.683, 13.557, 15.015], [2.626, 18.982, 14.993], [5.32, -0.024, 15.066], [5.374, 5.457, 15.036], [5.381, 10.856, 15.008], [5.321, 16.27, 15.031], [3.789, 1.156, 15.382], [3.822, 6.591, 15.42], [3.839, 12.036, 15.33], [3.753, 17.448, 15.406], [4.21, 3.877, 15.408], [4.276, 9.302, 15.286], [4.244, 14.742, 15.398], [4.171, 20.168, 15.412], [2.796, 5.302, 17.068], [2.731, 10.709, 16.841], [2.659, 15.996, 16.916], [2.657, 21.46, 16.869], [5.358, 2.481, 16.833], [5.394, 7.947, 16.874], [5.338, 13.352, 16.953], [5.191, 18.736, 16.902], [2.22, 2.93, 17.039], [2.28, 8.304, 16.924], [2.33, 13.628, 16.951], [2.132, 19.093, 16.976], [0.425, 0.022, 17.021], [0.471, 5.544, 16.984], [0.46, 11.033, 16.912], [0.359, 16.445, 17.014], [4.264, 4.032, 18.693], [4.204, 9.429, 18.152], [4.304, 14.593, 18.84], [4.078, 19.964, 18.758], [3.934, 1.181, 18.277], [4.138, 6.841, 18.905], [3.729, 11.939, 18.835], [3.544, 17.268, 18.729], [-0.21, 21.472, 18.93], [0.207, 5.548, 18.935], [-0.069, 10.823, 18.817], [-0.021, 16.127, 18.911], [2.945, 2.636, 18.753], [2.85, 8.282, 18.86], [2.605, 13.481, 18.908], [2.499, 18.811, 18.802], [1.55, 1.743, 19.807], [1.442, 7.046, 19.082], [1.004, 12.434, 19.062], [0.849, 17.967, 19.491], [1.829, 4.463, 19.41], [1.49, 9.728, 19.482], [1.653, 15.191, 19.107], [1.511, 20.653, 19.318], [5.436, 2.221, 21.031], [7.237, 0.035, 20.943], [8.828, 4.445, 20.661], [5.498, 9.567, 21.065], [6.965, 7.118, 21.044], [9.043, 12.083, 20.949], [5.396, 17.17, 21.173], [7.124, 14.682, 21.017], [9.171, 19.609, 21.017], [8.102, 2.401, 21.258], [4.484, 0.149, 21.297], [6.348, 4.752, 21.174], [8.037, 9.757, 21.058], [4.449, 7.264, 20.979], [6.388, 12.353, 20.998], [8.513, 17.112, 20.871], [4.384, 14.523, 20.98], [6.397, 19.471, 20.932], [7.199, 3.706, 22.955], [8.963, 1.271, 23.002], [5.349, 6.068, 22.884], [7.208, 10.96, 22.846], [8.945, 8.486, 22.836], [5.41, 13.38, 22.834], [7.314, 18.208, 22.835], [9.012, 15.778, 22.823], [5.503, 20.576, 22.931], [6.293, 1.278, 22.939], [8.085, 20.577, 22.883], [4.53, 3.658, 22.884], [6.308, 8.454, 22.856], [8.084, 6.05, 22.85], [4.557, 10.923, 22.837], [6.331, 15.801, 22.878], [8.123, 13.338, 22.878], [4.548, 18.286, 22.913], [5.425, 2.479, 24.779], [7.209, 0.064, 24.779], [8.992, 4.895, 24.779], [5.425, 9.725, 24.779], [7.209, 7.31, 24.779], [8.992, 12.141, 24.779], [5.425, 16.972, 24.779], [7.209, 14.556, 24.779], [8.992, 19.387, 24.779], [8.1, 2.479, 24.779], [4.534, 0.064, 24.779], [6.317, 4.894, 24.779], [8.1, 9.725, 24.779], [4.534, 7.31, 24.779], [6.317, 12.141, 24.779], [8.1, 16.972, 24.779], [4.534, 14.556, 24.779], [6.317, 19.387, 24.779], [7.209, 3.687, 26.862], [8.992, 1.271, 26.862], [5.425, 6.102, 26.862], [7.209, 10.933, 26.862], [8.992, 8.518, 26.862], [5.425, 13.348, 26.862], [7.209, 18.179, 26.862], [8.992, 15.764, 26.862], [5.425, 20.595, 26.862], [6.317, 1.271, 26.862], [8.1, 20.595, 26.862], [4.534, 3.687, 26.862], [6.317, 8.518, 26.862], [8.1, 6.102, 26.862], [4.534, 10.933, 26.862], [6.317, 15.764, 26.862], [8.1, 13.348, 26.862], [4.534, 18.179, 26.862]]}, "structure_relaxed_by_DFT": {"cell_angstrom": [[5.35, 0.0, 0.0], [0.0, 21.739, 0.0], [0.0, 0.0, 32.362]], "elements": ["Ca", "Ca", "Ca", "Ca", "Ca", "Ca", "Ca", "Ca", "O", "O", "O", "O", "O", "O", "O", "O", "O", "O", "O", "O", "O", "O", "O", "O", "Ti", "Ti", "Ti", "Ti", "Ti", "Ti", "Ti", "Ti", "O", "O", "O", "O", "O", "O", "O", "O", "Ca", "Ca", "Ca", "Ca", "Ca", "Ca", "Ca", "Ca", "O", "O", "O", "O", "O", "O", "O", "O", "O", "O", "O", "O", "O", "O", "O", "O", "Ti", "Ti", "Ti", "Ti", "Ti", "Ti", "Ti", "Ti", "O", "O", "O", "O", "O", "O", "O", "O", "Ca", "Ca", "Ca", "Ca", "Ca", "Ca", "Ca", "Ca", "O", "O", "O", "O", "O", "O", "O", "O", "O", "O", "O", "O", "O", "O", "O", "O", "Ti", "Ti", "Ti", "Ti", "Ti", "Ti", "Ti", "Ti", "O", "O", "O", "O", "O", "O", "O", "O", "Ca", "Ca", "Ca", "Ca", "Ca", "Ca", "Ca", "Ca", "O", "O", "O", "O", "O", "O", "O", "O", "O", "O", "O", "O", "O", "O", "O", "O", "Ti", "Ti", "Ti", "Ti", "Ti", "Ti", "Ti", "Ti", "O", "O", "O", "O", "O", "O", "O", "O", "Cr", "Cr", "Cr", "Cr", "Cr", "Cr", "Cr", "Cr", "Cr", "Cr", "Cr", "Cr", "Cr", "Cr", "Cr", "Cr", "Cr", "Cr", "Cr", "Cr", "Cr", "Cr", "Cr", "Cr", "Cr", "Cr", "Cr", "Cr", "Cr", "Cr", "Cr", "Cr", "Cr", "Cr", "Cr", "Cr", "Cr", "Cr", "Cr", "Cr", "Cr", "Cr", "Cr", "Cr", "Cr", "Cr", "Cr", "Cr", "Cr", "Cr", "Cr", "Cr", "Cr", "Cr", "Cr", "Cr", "Cr", "Cr", "Cr", "Cr", "Cr", "Cr", "Cr", "Cr", "Cr", "Cr", "Cr", "Cr", "Cr", "Cr", "Cr", "Cr"], "positions_angstrom": [[2.761, 0.269, 5.69], [2.761, 5.704, 5.69], [2.761, 11.138, 5.69], [2.761, 16.573, 5.69], [5.267, 2.986, 5.691], [5.267, 8.421, 5.691], [5.267, 13.856, 5.691], [5.267, 19.29, 5.691], [3.022, 2.584, 5.5], [3.022, 8.019, 5.5], [3.022, 13.454, 5.5], [3.022, 18.888, 5.5], [5.006, 5.302, 5.5], [5.006, 10.736, 5.5], [5.006, 16.171, 5.5], [5.006, 21.606, 5.5], [1.599, 4.331, 7.121], [1.599, 9.766, 7.121], [1.599, 15.2, 7.121], [1.599, 20.635, 7.121], [1.079, 1.613, 7.121], [1.079, 7.048, 7.121], [1.079, 12.483, 7.121], [1.079, 17.917, 7.121], [2.675, 2.772, 7.351], [2.675, 8.206, 7.351], [2.675, 13.641, 7.351], [2.675, 19.076, 7.351], [0.002, 0.054, 7.351], [0.002, 5.489, 7.351], [0.002, 10.924, 7.351], [0.002, 16.358, 7.351], [3.757, 1.084, 7.67], [3.757, 6.518, 7.67], [3.757, 11.953, 7.67], [3.757, 17.388, 7.67], [4.271, 3.801, 7.67], [4.271, 9.235, 7.67], [4.271, 14.67, 7.67], [4.271, 20.105, 7.67], [2.71, 5.206, 9.345], [2.71, 10.64, 9.345], [2.71, 16.075, 9.345], [2.71, 21.51, 9.345], [5.316, 2.488, 9.345], [5.316, 7.923, 9.345], [5.316, 13.358, 9.345], [5.316, 18.792, 9.345], [2.278, 2.814, 9.313], [2.278, 8.249, 9.313], [2.278, 13.683, 9.313], [2.278, 19.118, 9.313], [0.398, 0.097, 9.313], [0.398, 5.531, 9.313], [0.398, 10.966, 9.313], [0.398, 16.401, 9.313], [4.232, 3.857, 10.911], [4.232, 9.291, 10.911], [4.232, 14.726, 10.911], [4.232, 20.161, 10.911], [3.794, 1.139, 10.911], [3.794, 6.574, 10.911], [3.794, 12.009, 10.911], [3.794, 17.443, 10.911], [0.005, 21.723, 11.201], [0.005, 5.419, 11.201], [0.005, 10.854, 11.201], [0.005, 16.288, 11.201], [2.67, 2.702, 11.201], [2.67, 8.137, 11.201], [2.67, 13.571, 11.201], [2.67, 19.006, 11.201], [1.117, 1.579, 11.523], [1.117, 7.013, 11.523], [1.117, 12.448, 11.523], [1.117, 17.883, 11.523], [1.558, 4.296, 11.523], [1.558, 9.731, 11.523], [1.558, 15.165, 11.523], [1.558, 20.6, 11.523], [2.622, 0.223, 13.132], [2.62, 5.654, 13.106], [2.644, 11.086, 13.088], [2.628, 16.525, 13.1], [0.046, 2.922, 13.115], [0.048, 8.386, 13.095], [0.064, 13.786, 13.104], [0.04, 19.264, 13.103], [3.078, 2.616, 13.154], [3.095, 8.04, 13.13], [3.111, 13.494, 13.132], [3.075, 18.917, 13.152], [4.924, 5.324, 13.14], [4.956, 10.791, 13.126], [4.938, 16.174, 13.144], [4.943, 21.642, 13.163], [1.539, 4.298, 14.737], [1.582, 9.747, 14.728], [1.594, 15.17, 14.754], [1.535, 20.591, 14.761], [1.112, 1.58, 14.775], [1.114, 7.024, 14.702], [1.163, 12.456, 14.733], [1.089, 17.878, 14.724], [2.68, 2.738, 15.021], [2.694, 8.156, 14.993], [2.708, 13.582, 14.981], [2.646, 19.008, 15.005], [5.34, 0.006, 15.055], [5.355, 5.448, 14.989], [5.368, 10.87, 14.992], [5.35, 16.279, 14.985], [3.801, 1.166, 15.38], [3.802, 6.602, 15.387], [3.853, 12.034, 15.338], [3.786, 17.437, 15.358], [4.201, 3.891, 15.382], [4.243, 9.311, 15.289], [4.269, 14.725, 15.391], [4.172, 20.18, 15.384], [2.766, 5.27, 16.973], [2.734, 10.708, 16.817], [2.748, 16.01, 16.884], [2.7, 21.506, 16.891], [5.309, 2.5, 16.869], [5.332, 7.946, 16.84], [5.355, 13.346, 16.948], [5.22, 18.729, 16.815], [2.203, 2.849, 17.004], [2.224, 8.265, 16.936], [2.359, 13.625, 16.968], [2.098, 19.052, 17.002], [0.479, 0.112, 17.045], [0.451, 5.585, 16.942], [0.461, 11.006, 16.941], [0.472, 16.364, 16.989], [4.174, 4.049, 18.493], [4.146, 9.436, 18.164], [4.344, 14.662, 18.855], [4.076, 20.133, 18.335], [3.951, 1.245, 18.402], [4.068, 6.839, 18.836], [3.809, 11.984, 18.86], [3.849, 17.44, 18.4], [-0.179, 21.477, 18.863], [0.173, 5.471, 18.801], [-0.037, 10.77, 18.779], [0.075, 16.16, 18.818], [2.88, 2.735, 18.764], [2.773, 8.219, 18.765], [2.608, 13.47, 18.839], [2.701, 18.834, 18.769], [1.651, 1.682, 19.918], [1.371, 6.978, 19.137], [1.08, 12.392, 19.078], [1.163, 17.74, 19.704], [1.54, 4.292, 19.251], [1.458, 9.67, 19.516], [1.706, 15.152, 19.148], [1.464, 20.528, 19.387], [5.45, 2.145, 21.13], [7.24, -0.028, 21.049], [9.1, 4.612, 21.127], [5.438, 9.532, 21.168], [7.102, 7.09, 21.113], [9.092, 12.054, 20.994], [5.401, 17.027, 21.311], [7.125, 14.67, 21.124], [9.072, 19.444, 21.338], [8.142, 2.327, 21.418], [4.493, -0.032, 21.434], [6.398, 4.614, 21.197], [8.105, 9.703, 21.127], [4.391, 7.118, 20.958], [6.377, 12.193, 21.057], [8.101, 17.146, 21.128], [4.435, 14.596, 20.976], [6.314, 19.396, 21.041], [7.225, 3.579, 23.283], [8.983, 1.181, 23.326], [5.416, 5.985, 23.211], [7.228, 10.879, 23.192], [8.973, 8.41, 23.186], [5.42, 13.307, 23.173], [7.213, 18.138, 23.27], [8.977, 15.732, 23.208], [5.48, 20.523, 23.299], [6.322, 1.177, 23.307], [8.065, 20.528, 23.294], [4.569, 3.573, 23.257], [6.307, 8.396, 23.205], [8.117, 5.979, 23.205], [4.559, 10.86, 23.186], [6.292, 15.723, 23.232], [8.113, 13.307, 23.177], [4.546, 18.144, 23.278], [5.431, 2.403, 25.312], [7.214, -0.012, 25.312], [8.998, 4.818, 25.312], [5.431, 9.649, 25.312], [7.214, 7.234, 25.312], [8.998, 12.065, 25.312], [5.431, 16.896, 25.312], [7.214, 14.48, 25.312], [8.998, 19.311, 25.312], [8.106, 2.403, 25.312], [4.539, -0.012, 25.312], [6.323, 4.818, 25.312], [8.106, 9.649, 25.312], [4.539, 7.234, 25.312], [6.323, 12.065, 25.312], [8.106, 16.896, 25.312], [4.539, 14.48, 25.312], [6.323, 19.311, 25.312], [7.214, 3.611, 27.394], [8.998, 1.195, 27.394], [5.431, 6.026, 27.394], [7.214, 10.857, 27.394], [8.998, 8.442, 27.394], [5.431, 13.272, 27.394], [7.214, 18.103, 27.394], [8.998, 15.688, 27.394], [5.431, 20.519, 27.394], [6.323, 1.195, 27.394], [8.106, 20.519, 27.394], [4.539, 3.611, 27.394], [6.323, 8.442, 27.394], [8.106, 6.026, 27.394], [4.539, 10.857, 27.394], [6.323, 15.688, 27.394], [8.106, 13.272, 27.394], [4.539, 18.103, 27.394]]}, "notes_on_the_results": {"warnings": ["The ceramic's top, from which the height is taken, is at its highest O, and 0.83 Å above the bare face's. Of the atoms in its outer 1 Å, 8 of 16 O have risen by 0.16 to 0.83 Å, 2 of 8 Ti have risen by 0.11 to 0.14 Å and 4 of 16 O have sunk by 0.16 to 0.40 Å. The rest have kept their heights within 0.1 Å."]}, "run_times": ["search of a film's placings with PET-MAD (232 atoms): 272 s on 16 vCPUs (AMD EPYC).", "r²SCAN+rVV10 relaxation of a slab in our DFT code, 2 runs (232 atoms): 1,476 to 4,933 s each on 60 vCPUs (Intel Xeon).", "r²SCAN+rVV10 relaxation of a slab in our DFT code, 6 runs (72 to 160 atoms): 60 to 2,301 s each on 16 vCPUs (AMD EPYC, Intel Xeon).", "r²SCAN+rVV10 levels of a slab in our DFT code (232 atoms): 265 s on 60 vCPUs (Intel Xeon)."]}